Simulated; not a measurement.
{"formula": "SrGa4S7", "space_group": "Pmn2_1", "property": "refractive index and optical absorption", "method": {"name": "r²SCAN by independent particles, moved to HSE06's gap, without excitons, local fields, phonons or spin–orbit coupling", "program": "dft", "known_error": "In our tests on 54 crystals with direct gaps over 1.2 eV, it missed the refractive index measured below the gap by 3% on average, while Abbe numbers were about a quarter too high, and absorption near the edge was often only half the measured."}, "notes": ["The onsets share the error of HSE06's gap. In our tests on 150 semiconductors to which it gave 1 to 4 eV, HSE06 missed the measured gap by 0.3 eV on average, and was up to about 1 eV too narrow in ionic ones.", "The remaining notes are on the crystal's structure and ground state.", "The gap in r²SCAN is typically 20 to 30% too narrow, by our tests."], "values": {"refractive_index_at_long_wavelengths": 2.27, "electronic_permittivity": 5.15, "refractive_index_at_589_nm": 2.36, "refractive_index_at_589_nm_by_polarisation": {"along a": 2.41, "along b": 2.35, "along c": 2.33}, "birefringence_at_long_wavelengths": 0.07, "birefringence_at_589_nm": 0.079, "abbe_number": 19, "onset_of_direct_absorption_at_1_per_μm_eV": 3.98, "onset_above_band_gap_eV": 0.21, "onset_of_direct_absorption_at_10_per_μm_eV": 4.35, "direct_absorption_at_589_nm_per_μm": 0, "efficiency_of_an_ideal_solar_cell_0.5_μm_thick_by_direct_absorption_percent": 0.1}, "structure": {"cell": {"a": 14.914, "b": 6.259, "c": 5.973}, "sites": [["Sr", "2a", 0, 0.1143, 0], ["Ga", "4b", 0.1202, 0.6623, 0.3184], ["Ga", "4b", 0.2485, 0.179, 0.3318], ["S", "2a", 0, 0.8493, 0.4411], ["S", "4b", 0.1141, 0.3153, 0.4182], ["S", "4b", 0.1168, 0.7036, 0.9401], ["S", "4b", 0.2484, 0.1774, 0.941]], "relaxed_in": "r²SCAN", "starting_structure": "a calculated one from the Alexandria database"}, "ground_state": {"method": "r²SCAN", "program": "dft", "energy_above_hull_meV_per_atom": 37, "magnetic_order": "none"}, "notes_on_the_results": {"notes": ["Every transition is moved up by 0.62 eV, which makes the least direct gap 3.78 eV, as in HSE06. That is also its band gap, to within 0.02 eV.", "The transition across r²SCAN's least direct gap, at Γ, is weak: its Kane energy 2|p|²/m is 0.35 eV, as a mean over polarisations (0.00 along a, 0.41 along b and 0.65 along c). That is summed over the 2 transitions within about 0.03 eV of the lowest. The first transition at that point whose mean Kane energy is 1 eV or more lies 0.17 eV higher.", "The polarisations' onsets lie close together: their spread, from where one reaches 1 per μm to where all do, is 0.04 eV.", "Up to 11 eV, the mean ε₂, smoothed by 0.1 eV, has a peak of 9.4 at 6.7 eV."]}, "run_times": {"this_property": ["HSE06 single point with band energies (24 atoms, 12 k-points, bands at 8 k-points): 46 s on 16 vCPUs (AMD EPYC).", "r²SCAN single point with independent-particle optics (24 atoms, 32 k-points, 16-point k-mesh for the optics, 217 bands, k·p interpolation between the k-points): 2.4 min on 4 vCPUs (AMD EPYC).", "r²SCAN single point with independent-particle optics (24 atoms, 32 k-points, 1 k-point for the optics, 57 empty bands): 62 s on 4 vCPUs (AMD EPYC).", "Together these used 26 vCPU-minutes."]}}